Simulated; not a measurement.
{"formula": "Lu", "space_group": "P6_3/mmc", "property": "relaxed structure and ground state", "method": {"name": "PBE+D3", "program": "dft", "in_general": "The crystal is relaxed with density functional theory in a plane-wave PAW code, using PBE+D3, with spin. That is PBE, a GGA functional, with the D3(BJ) correction for dispersion forces. DFT starts from a learned potential's guess (PET-MAD or PET-OMat) where that lies near the starting structure, and from the starting structure too where the guess goes far. A few collinear magnetic orders are tried wherever a moment survives, and the relaxation keeps the starting symmetry unless such an order lowers it. All this is at 0 K, for perfectly ordered crystals, without zero-point energy, spin–orbit coupling or a Hubbard U."}, "values": {"volume_Å3_per_atom": 27.82, "density_g_per_cm3": 10.44, "formation_energy_eV_per_atom": 0.0, "band_gap_eV": 0.0, "magnetic_order": "none"}, "structure": {"cell": {"a": 3.457, "c": 5.377}, "sites": [["Lu", "2c", "1/3", "2/3", 0.25]], "relaxed_in": "PBE+D3", "starting_structure": "a measured one from the Crystallography Open Database", "before_relaxation": {"space_group": "P6_3/mmc", "cell": {"a": 3.51, "c": 5.567}, "sites": [["Lu", "2c", "1/3", "2/3", 0.25]]}}, "measured": ["Measured at an unlisted temperature: a = 3.510 Å and c = 5.567 Å (Harris and Raynor, Journal of the Less-Common Metals 17, 336, 1969; COD 1538083). The relaxed volume is 6.3% smaller."], "notes_on_the_results": {"notes": ["Relaxed Lu: space group P6_3/mmc, 2 atoms in the primitive cell, 27.82 Å³ per atom, 10.44 g/cm³", "Neighbours: Lu has 12 Lu (6 at 3.35 and 6 at 3.46 Å) [anticuboctahedron].", "Formation energy: 0.000 eV per atom, from hcp Lu (space group P6_3/mmc).", "Magnetism: no moments. No lower state came from starting with parallel or opposed spins.", "Band gap (PBE+D3): none, so it is a metal. The density of states at the Fermi level, averaged over about 0.1 eV, is 1.59 per eV per atom."]}, "run_times": {"this_calculation": ["PBE+D3 single point, 6 runs: from 2 s (2 atoms, 196 k-points, spin-polarised) to 35 s (4 atoms, 576 k-points, spin-polarised, light settings) on 4 vCPUs (AMD EPYC), summing to 87 s.", "PBE+D3 relaxation, 2 runs (2 atoms): 12 s (4,693 k-points, 3 steps) and 18 s (2,025 k-points, 5 steps) on 4 vCPUs.", "PBE+D3 single point with band energies (2 atoms, 968 k-points, bands at 300 k-points): 4 s on 4 vCPUs (AMD EPYC).", "s-dftd3, D3 dispersion energies at several volumes (2 atoms): 1 s on 4 vCPUs (Intel Xeon).", "Together these used 8.1 vCPU-minutes."]}}